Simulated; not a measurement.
{"formula": "Ca5MnO6", "space_group": "C2/m", "property": "orbital make-up of the electronic states", "method": {"name": "r²SCAN+U (U = 1.7 eV on Mn), with Löwdin's projections of the states", "program": "our DFT code", "known_error": "In our tests on eleven compounds of Cr to Ni, VASP's U, which acts on other orbitals than our DFT code's, gave the d states 1 to 9 points more of the valence edge, in one made the lowest empty state another band's, and moved the d states' centre up by up to 0.4 eV and the anion's p down by up to 0.6 in the five where those were compared, while another choice of orbitals often changes a share by 10 to 60% of itself."}, "notes": ["Our DFT code projects the states on free atoms' orbitals, made orthogonal by Löwdin's method, and our own script averages over energy, so counts and shares are approximate.", "A shell's centre is the mean energy of the middle 80% of its filled states, over all its element's atoms, and its marks are the means around their 10% and 90% points. Its count includes its share of the bonds, so a formally empty shell has one too.", "What a shell has below the lowest energy that is counted, as in the 2s bands of N, O and F, is left out, so its count can be short.", "Energies are from the valence-band top, and states are counted down to −12 eV. A shell may have gaps between its marks, so its centre is a mean and needn't be a level. Weight in a distant band can pull a mark far out, and the centre too.", "The U lowers the filled states of the shell that it acts on and raises the empty ones, so these figures depend on its size.", "The shares of the highest filled and the lowest empty state are means over any states that are degenerate with them. Those within 0.3 eV can differ, since a flatter band nearby can outweigh that state.", "The rest of the states lies in shells that aren't named, such as most elements' outer s, or in no orbital, as between the atoms. Most metals' empty p shells aren't projected on, so their neighbours' counts and shares take in part of that weight.", "The empty d shell of Ca is projected on for the shares, and not for the counts.", "The d shell of Ca is wide enough to take in part of the neighbours' states, so its weight in the filled states can be too high.", "The remaining notes are on the crystal's structure and ground state.", "In our tests on oxides of divalent Mn or Ni, the gap in r²SCAN with a U was mostly too narrow, by up to 1.8 eV.", "r²SCAN+U can choose the wrong magnetic order, or give one to a crystal that really has none."], "structure": {"cell": {"a": 17.358, "b": 3.354, "c": 5.802, "beta": 109.39}, "sites": [["Ca", "2a", 0, 0, 0], ["Ca", "4i", 0.1647, 0, 0.8299], ["Ca", "4i", 0.335, 0, 0.6657], ["Mn", "2d", 0, 0.5, 0.5], ["O", "4i", 0.0793, 0, 0.4197], ["O", "4i", 0.2491, 0, 0.2521], ["O", "4i", 0.418, 0, 0.0893]], "relaxed_in": "r²SCAN+U (U = 1.7 eV on Mn)", "starting_structure": "a calculated one from the Materials Project"}, "values": {"filled_shells": {"Mn 3d": {"electrons_per_atom": 5.2, "centre_eV": -2.5, "lower_mark_eV": -3.7, "upper_mark_eV": -0.3}, "O 2p": {"electrons_per_atom": 5.4, "centre_eV": -2.16, "lower_mark_eV": -3.4, "upper_mark_eV": -1.3}}, "shares_within_0.3_eV_of_the_valence_band_top_percent": {"O 2p": 53, "Mn 3d": 40, "Ca 3d": 3, "the rest": 4}, "shares_within_0.3_eV_of_the_conduction_band_bottom_percent": {"Ca 3d": 80, "Mn 3d": 16, "O 2p": 2, "the rest": 2}, "shares_of_the_highest_filled_state_percent": {"O 2p": 55, "Mn 3d": 39, "Ca 3d": 4, "the rest": 3}, "shares_of_the_lowest_empty_state_percent": {"Ca 3d": 82, "Mn 3d": 16, "O 2p": 1, "the rest": 2}}, "ground_state": {"method": "r²SCAN+U", "program": "our DFT code", "energy_above_hull_meV_per_atom": 16, "magnetic_order": "antiferromagnetic"}, "run_times": {"this_property": ["Our DFT code, r²SCAN+U single point with density of states, 2 runs (24 atoms, 60 k-points, 630-point k-mesh for the density of states, spin-polarised): 83 s to 2.6 min each on 16 vCPUs (AMD EPYC).", "Of these, the runs added for the analysis of the shells (methods run: r²SCAN+U) used 41 vCPU-minutes.", "Of these, the runs added for the analysis of the band edges (methods run: r²SCAN+U) used 22 vCPU-minutes.", "A calculation may also rest on runs that weren't added for it."]}}